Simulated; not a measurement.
{"material": "amorphous Sc₀.₆Si₀.₄O₁.₀₃N₀.₄₄ on GaN", "family": "amorphous insulators on GaN and silicon carbide", "design": {"channel": "GaN", "host": "Sc", "guest": "Si", "share": 0.4, "nitrogen": 0.3}, "what": "one periodic stack of amorphous Sc₀.₆Si₀.₄O₁.₀₃N₀.₄₄ and GaN(0001), with two interfaces", "formula": "Ga120Sc30H18N144O58Si20", "method": "Quenched from the melt with the learned potential PET-MAD, and partly relaxed in r²SCAN with the channel's inner planes held. The barriers use this stack's line-up, HSE06 edges for the channel, and dielectric-dependent PBE0 edges for the vibrating glass. The channel is two mirrored halves, whose backs are capped with hydrogen and face each other across a gap.", "check_against_measurements": {"summary": "Barriers for holes were compared with 18 photoemission values from three groups, mostly of simple oxides on GaN. A change of insulator within one group's values was 0.63 eV off, against 1.03 eV for predicting no change, but among the metal oxides alone it was hardly better than predicting no change. Barriers for electrons failed the same check (1.6 eV off, no better than no change), and oxynitrides, the interface's own dipole and the other properties are unchecked.", "properties": {"barrier for holes": {"bar": "missed, with an error in a change of 0.63 eV, where 0.5 was allowed and predicting no change gives 1.03", "least_change_taken_as_resolved": "0.65 eV"}}, "failed": {"barrier for electrons": "an error in a change of 1.63 eV, against a bar of 0.50 and 1.60 for predicting no change"}}, "known_limit": "Against 12 measured cases on GaN and SiC, ten of this method's conduction edges were within about 0.8 eV, as often high as low. MgO's was about 3 eV too low, and that of an oxide of Al and Ti 1.5 eV too high. So a change in the barrier for electrons between insulators was no better than predicting none.", "caveats": ["By our own rule, a cell is partly crystallised if its cations' strongest Bragg peak is over half a perfect crystal's. Glassy ones have 0.15 to 0.4 of it, and some lie between.", "The hybrid's gaps of these glasses can miss those of real films by about 2 eV either way. Silica's is 9.9 eV against a measured 8.9 (Afanas'ev and Stesmans, 2000), and MgO's barriers on GaN are 2.3 eV for holes and 0.1 for electrons, against a measured 1.2 and 2.8 (Supardan and colleagues, 2019)."], "quench_ps": 13.8, "partly_crystallised": false, "strongest_bragg_peak_of_the_cations": 0.201, "barriers_ev": {"electrons": 2.607, "holes": -0.477}, "r2scan_gap_at_one_k_point_ev": 1.116, "largest_force_left_ev_angstrom": 0.092, "structure_from_learned_potential": {"lattice_angstrom": [[9.567, 5.524, 0.0], [-9.567, 5.524, 0.0], [0.0, 0.0, 46.229]], "sites_fractional": [["Ga", 0.0018, 0.5028, 0.6077], ["Ga", 0.1595, 0.8354, 0.6061], ["Ga", 0.0022, 0.0051, 0.6046], ["Ga", 0.1748, 0.3413, 0.6063], ["Ga", 0.3349, 0.6761, 0.6066], ["Ga", 0.34, 0.1751, 0.6075], ["Ga", 0.5032, 0.5062, 0.6024], ["Ga", 0.6734, 0.8375, 0.6054], ["Ga", 0.5004, 0.0007, 0.6053], ["Ga", 0.669, 0.3302, 0.6088], ["Ga", 0.8274, 0.6649, 0.6069], ["Ga", 0.83, 0.1628, 0.6067], ["N", 0.1663, 0.6695, 0.5929], ["N", 0.3318, 0.0035, 0.5942], ["N", 0.1736, 0.1734, 0.5934], ["N", 0.3364, 0.5086, 0.592], ["N", 0.5043, 0.8354, 0.5925], ["N", 0.5052, 0.3387, 0.5932], ["N", 0.6687, 0.6699, 0.5915], ["N", 0.8364, 0.0045, 0.591], ["N", 0.6675, 0.1657, 0.5922], ["N", 0.8338, 0.4984, 0.5937], ["N", 0.9921, 0.8338, 0.5918], ["N", 0.0014, 0.3342, 0.5956], ["Ga", 0.1665, 0.6667, 0.5507], ["Ga", 0.3329, 0.0005, 0.5509], ["Ga", 0.168, 0.1676, 0.5506], ["Ga", 0.3335, 0.5015, 0.5499], ["Ga", 0.5007, 0.8333, 0.5504], ["Ga", 0.5011, 0.3332, 0.5506], ["Ga", 0.6682, 0.6679, 0.5496], ["Ga", 0.8335, 0.0007, 0.5498], ["Ga", 0.6671, 0.1668, 0.5504], ["Ga", 0.8331, 0.4994, 0.5512], ["Ga", 0.9984, 0.833, 0.5502], ["Ga", 0.9997, 0.3333, 0.5513], ["N", 0.0, 0.5, 0.5369], ["N", 0.1667, 0.8333, 0.5369], ["N", 0.0, 0.0, 0.5369], ["N", 0.1667, 0.3333, 0.5369], ["N", 0.3333, 0.6667, 0.5369], ["N", 0.3333, 0.1667, 0.5369], ["N", 0.5, 0.5, 0.5369], ["N", 0.6667, 0.8333, 0.5369], ["N", 0.5, 0.0, 0.5369], ["N", 0.6667, 0.3333, 0.5369], ["N", 0.8333, 0.6667, 0.5369], ["N", 0.8333, 0.1667, 0.5369], ["Ga", 0.0, 0.5, 0.4946], ["Ga", 0.1667, 0.8333, 0.4946], ["Ga", 0.0, 0.0, 0.4946], ["Ga", 0.1667, 0.3333, 0.4946], ["Ga", 0.3333, 0.6667, 0.4946], ["Ga", 0.3333, 0.1667, 0.4946], ["Ga", 0.5, 0.5, 0.4946], ["Ga", 0.6667, 0.8333, 0.4946], ["Ga", 0.5, 0.0, 0.4946], ["Ga", 0.6667, 0.3333, 0.4946], ["Ga", 0.8333, 0.6667, 0.4946], ["Ga", 0.8333, 0.1667, 0.4946], ["N", 0.1667, 0.6667, 0.4807], ["N", 0.3333, 1.0, 0.4807], ["N", 0.1667, 0.1667, 0.4807], ["N", 0.3333, 0.5, 0.4807], ["N", 0.5, 0.8333, 0.4807], ["N", 0.5, 0.3333, 0.4807], ["N", 0.6667, 0.6667, 0.4807], ["N", 0.8333, 1.0, 0.4807], ["N", 0.6667, 0.1667, 0.4807], ["N", 0.8333, 0.5, 0.4807], ["N", 0.0, 0.8333, 0.4807], ["N", 1.0, 0.3333, 0.4807], ["Ga", 0.1667, 0.6667, 0.4384], ["Ga", 0.3333, 1.0, 0.4384], ["Ga", 0.1667, 0.1667, 0.4384], ["Ga", 0.3333, 0.5, 0.4384], ["Ga", 0.5, 0.8333, 0.4384], ["Ga", 0.5, 0.3333, 0.4384], ["Ga", 0.6667, 0.6667, 0.4384], ["Ga", 0.8333, 1.0, 0.4384], ["Ga", 0.6667, 0.1667, 0.4384], ["Ga", 0.8333, 0.5, 0.4384], ["Ga", 0.0, 0.8333, 0.4384], ["Ga", 1.0, 0.3333, 0.4384], ["N", 0.0, 0.5, 0.4245], ["N", 0.1667, 0.8333, 0.4245], ["N", 0.0, 0.0, 0.4245], ["N", 0.1667, 0.3333, 0.4245], ["N", 0.3333, 0.6667, 0.4245], ["N", 0.3333, 0.1667, 0.4245], ["N", 0.5, 0.5, 0.4245], ["N", 0.6667, 0.8333, 0.4245], ["N", 0.5, 0.0, 0.4245], ["N", 0.6667, 0.3333, 0.4245], ["N", 0.8333, 0.6667, 0.4245], ["N", 0.8333, 0.1667, 0.4245], ["Ga", 0.0, 0.5, 0.3822], ["Ga", 0.1667, 0.8333, 0.3822], ["Ga", 0.0, 0.0, 0.3822], ["Ga", 0.1667, 0.3333, 0.3822], ["Ga", 0.3333, 0.6667, 0.3822], ["Ga", 0.3333, 0.1667, 0.3822], ["Ga", 0.5, 0.5, 0.3822], ["Ga", 0.6667, 0.8333, 0.3822], ["Ga", 0.5, 0.0, 0.3822], ["Ga", 0.6667, 0.3333, 0.3822], ["Ga", 0.8333, 0.6667, 0.3822], ["Ga", 0.8333, 0.1667, 0.3822], ["N", 0.1667, 0.6667, 0.3684], ["N", 0.3333, 1.0, 0.3684], ["N", 0.1667, 0.1667, 0.3684], ["N", 0.3333, 0.5, 0.3684], ["N", 0.5, 0.8333, 0.3684], ["N", 0.5, 0.3333, 0.3684], ["N", 0.6667, 0.6667, 0.3684], ["N", 0.8333, 1.0, 0.3684], ["N", 0.6667, 0.1667, 0.3684], ["N", 0.8333, 0.5, 0.3684], ["N", 0.0, 0.8333, 0.3684], ["N", 1.0, 0.3333, 0.3684], ["H", 0.3333, 1.0, 0.3463], ["H", 0.1667, 0.1667, 0.3463], ["H", 0.3333, 0.5, 0.3463], ["H", 0.5, 0.8333, 0.3463], ["H", 0.6667, 0.6667, 0.3463], ["H", 0.6667, 0.1667, 0.3463], ["H", 0.8333, 0.5, 0.3463], ["H", 0.0, 0.8333, 0.3463], ["H", 1.0, 0.3333, 0.3463], ["Ga", 0.0072, 0.5086, 0.9961], ["Ga", 0.1712, 0.8358, 0.0013], ["Ga", 0.0006, 0.0014, 0.0022], ["Ga", 0.1703, 0.332, 0.0012], ["Ga", 0.3325, 0.6663, 0.0021], ["Ga", 0.3313, 0.1664, 0.0], ["Ga", 0.4984, 0.4965, 0.9982], ["Ga", 0.668, 0.834, 0.0007], ["Ga", 0.501, 0.9947, 0.9991], ["Ga", 0.6617, 0.3284, 0.9985], ["Ga", 0.8325, 0.664, 0.007], ["Ga", 0.8324, 0.166, 0.0004], ["N", 0.1658, 0.6679, 0.0152], ["N", 0.338, 0.003, 0.0133], ["N", 0.1669, 0.1654, 0.0154], ["N", 0.3353, 0.4995, 0.0141], ["N", 0.5006, 0.8325, 0.0154], ["N", 0.4985, 0.3322, 0.0136], ["N", 0.6649, 0.6631, 0.0138], ["N", 0.8346, 0.0007, 0.0148], ["N", 0.6646, 0.1642, 0.0134], ["N", 0.8336, 0.496, 0.0122], ["N", 0.0007, 0.8326, 0.0138], ["N", 0.002, 0.337, 0.0122], ["Ga", 0.1662, 0.666, 0.0566], ["Ga", 0.3351, 0.0011, 0.056], ["Ga", 0.1675, 0.1672, 0.057], ["Ga", 0.3339, 0.5, 0.0563], ["Ga", 0.5, 0.8339, 0.0567], ["Ga", 0.4998, 0.3334, 0.0558], ["Ga", 0.6643, 0.6659, 0.0568], ["Ga", 0.8331, 0.0004, 0.0566], ["Ga", 0.6659, 0.1658, 0.0558], ["Ga", 0.8338, 0.497, 0.0561], ["Ga", 0.0017, 0.8346, 0.0572], ["Ga", 0.0004, 0.3343, 0.0553], ["N", 0.0, 0.5, 0.07], ["N", 0.1667, 0.8333, 0.07], ["N", 0.0, 0.0, 0.07], ["N", 0.1667, 0.3333, 0.07], ["N", 0.3333, 0.6667, 0.07], ["N", 0.3333, 0.1667, 0.07], ["N", 0.5, 0.5, 0.07], ["N", 0.6667, 0.8333, 0.07], ["N", 0.5, 0.0, 0.07], ["N", 0.6667, 0.3333, 0.07], ["N", 0.8333, 0.6667, 0.07], ["N", 0.8333, 0.1667, 0.07], ["Ga", 0.0, 0.5, 0.1124], ["Ga", 0.1667, 0.8333, 0.1124], ["Ga", 0.0, 0.0, 0.1124], ["Ga", 0.1667, 0.3333, 0.1124], ["Ga", 0.3333, 0.6667, 0.1124], ["Ga", 0.3333, 0.1667, 0.1124], ["Ga", 0.5, 0.5, 0.1124], ["Ga", 0.6667, 0.8333, 0.1124], ["Ga", 0.5, 0.0, 0.1124], ["Ga", 0.6667, 0.3333, 0.1124], ["Ga", 0.8333, 0.6667, 0.1124], ["Ga", 0.8333, 0.1667, 0.1124], ["N", 0.1667, 0.6667, 0.1262], ["N", 0.3333, 1.0, 0.1262], ["N", 0.1667, 0.1667, 0.1262], ["N", 0.3333, 0.5, 0.1262], ["N", 0.5, 0.8333, 0.1262], ["N", 0.5, 0.3333, 0.1262], ["N", 0.6667, 0.6667, 0.1262], ["N", 0.8333, 1.0, 0.1262], ["N", 0.6667, 0.1667, 0.1262], ["N", 0.8333, 0.5, 0.1262], ["N", 0.0, 0.8333, 0.1262], ["N", 1.0, 0.3333, 0.1262], ["Ga", 0.1667, 0.6667, 0.1685], ["Ga", 0.3333, 1.0, 0.1685], ["Ga", 0.1667, 0.1667, 0.1685], ["Ga", 0.3333, 0.5, 0.1685], ["Ga", 0.5, 0.8333, 0.1685], ["Ga", 0.5, 0.3333, 0.1685], ["Ga", 0.6667, 0.6667, 0.1685], ["Ga", 0.8333, 1.0, 0.1685], ["Ga", 0.6667, 0.1667, 0.1685], ["Ga", 0.8333, 0.5, 0.1685], ["Ga", 0.0, 0.8333, 0.1685], ["Ga", 1.0, 0.3333, 0.1685], ["N", 0.0, 0.5, 0.1824], ["N", 0.1667, 0.8333, 0.1824], ["N", 0.0, 0.0, 0.1824], ["N", 0.1667, 0.3333, 0.1824], ["N", 0.3333, 0.6667, 0.1824], ["N", 0.3333, 0.1667, 0.1824], ["N", 0.5, 0.5, 0.1824], ["N", 0.6667, 0.8333, 0.1824], ["N", 0.5, 0.0, 0.1824], ["N", 0.6667, 0.3333, 0.1824], ["N", 0.8333, 0.6667, 0.1824], ["N", 0.8333, 0.1667, 0.1824], ["Ga", 0.0, 0.5, 0.2247], ["Ga", 0.1667, 0.8333, 0.2247], ["Ga", 0.0, 0.0, 0.2247], ["Ga", 0.1667, 0.3333, 0.2247], ["Ga", 0.3333, 0.6667, 0.2247], ["Ga", 0.3333, 0.1667, 0.2247], ["Ga", 0.5, 0.5, 0.2247], ["Ga", 0.6667, 0.8333, 0.2247], ["Ga", 0.5, 0.0, 0.2247], ["Ga", 0.6667, 0.3333, 0.2247], ["Ga", 0.8333, 0.6667, 0.2247], ["Ga", 0.8333, 0.1667, 0.2247], ["N", 0.1667, 0.6667, 0.2386], ["N", 0.3333, 1.0, 0.2386], ["N", 0.1667, 0.1667, 0.2386], ["N", 0.3333, 0.5, 0.2386], ["N", 0.5, 0.8333, 0.2386], ["N", 0.5, 0.3333, 0.2386], ["N", 0.6667, 0.6667, 0.2386], ["N", 0.8333, 1.0, 0.2386], ["N", 0.6667, 0.1667, 0.2386], ["N", 0.8333, 0.5, 0.2386], ["N", 0.0, 0.8333, 0.2386], ["N", 1.0, 0.3333, 0.2386], ["H", 0.3333, 1.0, 0.2606], ["H", 0.1667, 0.1667, 0.2606], ["H", 0.3333, 0.5, 0.2606], ["H", 0.5, 0.8333, 0.2606], ["H", 0.6667, 0.6667, 0.2606], ["H", 0.6667, 0.1667, 0.2606], ["H", 0.8333, 0.5, 0.2606], ["H", 0.0, 0.8333, 0.2606], ["H", 1.0, 0.3333, 0.2606], ["N", 0.2329, 0.0274, 0.8117], ["O", 0.4793, 0.153, 0.6921], ["Sc", 0.6639, 0.828, 0.7169], ["O", 0.8293, 0.8999, 0.9024], ["Sc", 0.8143, 0.742, 0.8824], ["Sc", 0.822, 0.9939, 0.9375], ["Si", 0.5066, 0.813, 0.9493], ["O", 0.1808, 0.3127, 0.9606], ["N", 0.4566, 0.1176, 0.7562], ["O", 0.7961, 0.1087, 0.6465], ["Sc", 0.1213, 0.4902, 0.6869], ["Sc", 0.399, 0.4303, 0.7922], ["N", 0.9931, 0.1873, 0.7412], ["Sc", 0.1596, 0.2583, 0.8893], ["Si", 0.8445, 0.9935, 0.6577], ["O", 0.9668, 0.7023, 0.8898], ["Sc", 0.0052, 0.9279, 0.732], ["Si", 0.1518, 0.1086, 0.7963], ["O", 0.8163, 0.9186, 0.7517], ["Sc", 0.0067, 0.346, 0.938], ["N", 0.723, 0.3759, 0.7422], ["Si", 0.9148, 0.1599, 0.7076], ["Si", 0.6546, 0.579, 0.6676], ["N", 0.2745, 0.7173, 0.7864], ["Si", 0.1809, 0.5181, 0.8755], ["Si", 0.5748, 0.2818, 0.7629], ["N", 0.174, 0.1109, 0.7589], ["N", 0.8594, 0.9941, 0.6944], ["O", 0.2379, 0.7707, 0.9148], ["Sc", 0.8402, 0.4267, 0.8193], ["Sc", 0.1756, 0.1853, 0.6748], ["O", 0.8431, 0.3148, 0.9142], ["O", 0.0429, 0.4539, 0.8102], ["N", 0.0959, 0.8062, 0.6438], ["O", 0.5599, 0.4194, 0.6825], ["O", 0.5069, 0.9648, 0.9574], ["O", 0.7632, 0.4248, 0.8578], ["Si", 0.6186, 0.423, 0.8688], ["Sc", 0.6623, 0.1639, 0.9328], ["O", 0.0097, 0.0157, 0.9621], ["O", 0.0447, 0.2777, 0.6874], ["O", 0.2356, 0.3902, 0.6454], ["Sc", 0.7765, 0.5648, 0.7635], ["N", 0.8007, 0.6166, 0.6488], ["Sc", 0.4335, 0.7786, 0.8226], ["O", 0.2316, 0.2718, 0.8104], ["O", 0.2945, 0.8553, 0.684], ["O", 0.801, 0.2103, 0.8266], ["O", 0.7301, 0.8452, 0.6436], ["O", 0.0229, 0.7079, 0.6908], ["N", 0.318, 0.6749, 0.8629], ["N", 0.6597, 0.8334, 0.9608], ["O", 0.0381, 0.5221, 0.8701], ["O", 0.6564, 0.6636, 0.696], ["O", 0.2055, 0.6211, 0.7208], ["Si", 0.1547, 0.8666, 0.6776], ["Si", 0.504, 0.2633, 0.6666], ["Sc", 0.3169, 0.0925, 0.7247], ["O", 0.4843, 0.2902, 0.8546], ["Si", 0.8125, 0.3354, 0.7213], ["O", 0.0221, 0.1727, 0.9233], ["Si", 0.1769, 0.2497, 0.742], ["O", 0.6315, 0.3038, 0.9596], ["Sc", 0.0317, 0.2634, 0.8258], ["N", 0.0455, 0.5431, 0.9557], ["O", 0.6739, 0.0196, 0.9062], ["N", 0.6317, 0.5803, 0.8618], ["O", 0.7442, 0.0854, 0.7772], ["N", 0.4798, 0.6133, 0.8157], ["O", 0.3546, 0.2142, 0.6486], ["Sc", 0.4648, 0.4726, 0.722], ["O", 0.4813, 0.7377, 0.9166], ["O", 0.1924, 0.8371, 0.9615], ["Sc", 0.4646, 0.8639, 0.8871], ["O", 0.771, 0.5705, 0.8061], ["O", 0.9865, 0.5864, 0.7739], ["N", 0.5352, 0.4168, 0.7634], ["O", 0.4839, 0.9604, 0.6447], ["O", 0.8256, 0.8475, 0.8472], ["Sc", 0.8738, 0.4853, 0.8964], ["Si", 0.4121, 0.8305, 0.668], ["Si", 0.8823, 0.0687, 0.7695], ["N", 0.5016, 0.0067, 0.813], ["Si", 0.6686, 0.128, 0.8036], ["O", 0.3884, 0.4079, 0.9013], ["N", 0.7734, 0.1825, 0.7082], ["O", 0.9544, 0.4646, 0.7104], ["Si", 0.1079, 0.6202, 0.7995], ["N", 0.1727, 0.451, 0.9087], ["O", 0.2675, 0.4138, 0.7568], ["Sc", 0.321, 0.6231, 0.7524], ["O", 0.0022, 0.0532, 0.6436], ["N", 0.2832, 0.27, 0.713], ["O", 0.8969, 0.7237, 0.7386], ["Si", 0.965, 0.6498, 0.6576], ["O", 0.1826, 0.8828, 0.7433], ["N", 0.3437, 0.6742, 0.6487], ["Sc", 0.2859, 0.99, 0.924], ["N", 0.1444, 0.9963, 0.6932], ["Sc", 0.3205, 0.9519, 0.781], ["Sc", 0.7914, 0.9963, 0.8691], ["Si", 0.1945, 0.6968, 0.9474], ["O", 0.6643, 0.2769, 0.7942], ["O", 0.8257, 0.1663, 0.9603], ["O", 0.324, 0.9434, 0.8729], ["Si", 0.1412, 0.1505, 0.945], ["O", 0.4746, 0.1372, 0.9173], ["O", 0.3497, 0.5241, 0.692], ["O", 0.0803, 0.6981, 0.8263], ["O", 0.9999, 0.5238, 0.6495], ["Sc", 0.4942, 0.3261, 0.9325], ["N", 0.6336, 0.2694, 0.6469], ["O", 0.5867, 0.8727, 0.8544], ["Si", 0.3674, 0.538, 0.6579], ["O", 0.5109, 0.6698, 0.7413], ["N", 0.339, 0.6847, 0.9613], ["O", 0.5196, 0.5573, 0.6448], ["Sc", 0.6354, 0.1133, 0.6728], ["O", 0.6582, 0.4314, 0.9038], ["O", 0.483, 0.4746, 0.9585], ["N", 0.9817, 0.0873, 0.7988], ["O", 0.2076, 0.407, 0.855], ["O", 0.9882, 0.1609, 0.8629], ["O", 0.5404, 0.8773, 0.6908], ["Sc", 0.3917, 0.0878, 0.8407], ["Sc", 0.3561, 0.5187, 0.9326], ["Sc", 0.1432, 0.7462, 0.8673], ["O", 0.1948, 0.1091, 0.9135], ["Sc", 0.6961, 0.6864, 0.8231], ["O", 0.2925, 0.1539, 0.96], ["Sc", 0.0652, 0.6804, 0.735], ["Sc", 0.4297, 0.5472, 0.8603]]}, "structure_after_r2scan": {"lattice_angstrom": [[9.567, 5.524, 0.0], [-9.567, 5.524, 0.0], [0.0, 0.0, 46.229]], "sites_fractional": [["Ga", 0.0017, 0.5021, 0.6082], ["Ga", 0.1593, 0.8341, 0.6067], ["Ga", 0.0017, 0.0038, 0.605], ["Ga", 0.174, 0.3395, 0.6065], ["Ga", 0.3356, 0.6749, 0.6068], ["Ga", 0.3395, 0.1741, 0.6081], ["Ga", 0.5028, 0.5052, 0.6031], ["Ga", 0.6734, 0.8365, 0.6058], ["Ga", 0.5001, 0.9999, 0.6058], ["Ga", 0.6689, 0.329, 0.6094], ["Ga", 0.8269, 0.6638, 0.6078], ["Ga", 0.8294, 0.1612, 0.6072], ["N", 0.1666, 0.6685, 0.5931], ["N", 0.3315, 0.0027, 0.5943], ["N", 0.1732, 0.1721, 0.5934], ["N", 0.3363, 0.5073, 0.592], ["N", 0.5048, 0.8351, 0.5925], ["N", 0.5046, 0.3379, 0.5934], ["N", 0.6685, 0.6686, 0.5917], ["N", 0.8363, 0.0035, 0.5911], ["N", 0.6675, 0.1645, 0.5924], ["N", 0.834, 0.4981, 0.5938], ["N", 0.9919, 0.8327, 0.5921], ["N", 0.0008, 0.3333, 0.5957], ["Ga", 0.1664, 0.6666, 0.551], ["Ga", 0.3328, 0.0004, 0.5513], ["Ga", 0.168, 0.1675, 0.5509], ["Ga", 0.3336, 0.5015, 0.5502], ["Ga", 0.5009, 0.8334, 0.5506], ["Ga", 0.5011, 0.3333, 0.551], ["Ga", 0.6682, 0.6678, 0.55], ["Ga", 0.8336, 0.0007, 0.55], ["Ga", 0.6671, 0.1667, 0.5508], ["Ga", 0.8332, 0.4995, 0.5516], ["Ga", 0.9981, 0.8327, 0.5506], ["Ga", 0.9995, 0.3333, 0.5517], ["N", 0.0, 0.5, 0.5369], ["N", 0.1667, 0.8333, 0.5369], ["N", 0.0, 0.0, 0.5369], ["N", 0.1667, 0.3333, 0.5369], ["N", 0.3333, 0.6667, 0.5369], ["N", 0.3333, 0.1667, 0.5369], ["N", 0.5, 0.5, 0.5369], ["N", 0.6667, 0.8333, 0.5369], ["N", 0.5, 0.0, 0.5369], ["N", 0.6667, 0.3333, 0.5369], ["N", 0.8333, 0.6667, 0.5369], ["N", 0.8333, 0.1667, 0.5369], ["Ga", 0.0, 0.5, 0.4946], ["Ga", 0.1667, 0.8333, 0.4946], ["Ga", 0.0, 0.0, 0.4946], ["Ga", 0.1667, 0.3333, 0.4946], ["Ga", 0.3333, 0.6667, 0.4946], ["Ga", 0.3333, 0.1667, 0.4946], ["Ga", 0.5, 0.5, 0.4946], ["Ga", 0.6667, 0.8333, 0.4946], ["Ga", 0.5, 0.0, 0.4946], ["Ga", 0.6667, 0.3333, 0.4946], ["Ga", 0.8333, 0.6667, 0.4946], ["Ga", 0.8333, 0.1667, 0.4946], ["N", 0.1667, 0.6667, 0.4807], ["N", 0.3333, 1.0, 0.4807], ["N", 0.1667, 0.1667, 0.4807], ["N", 0.3333, 0.5, 0.4807], ["N", 0.5, 0.8333, 0.4807], ["N", 0.5, 0.3333, 0.4807], ["N", 0.6667, 0.6667, 0.4807], ["N", 0.8333, 1.0, 0.4807], ["N", 0.6667, 0.1667, 0.4807], ["N", 0.8333, 0.5, 0.4807], ["N", 0.0, 0.8333, 0.4807], ["N", 1.0, 0.3333, 0.4807], ["Ga", 0.1667, 0.6667, 0.4384], ["Ga", 0.3333, 1.0, 0.4384], ["Ga", 0.1667, 0.1667, 0.4384], ["Ga", 0.3333, 0.5, 0.4384], ["Ga", 0.5, 0.8333, 0.4384], ["Ga", 0.5, 0.3333, 0.4384], ["Ga", 0.6667, 0.6667, 0.4384], ["Ga", 0.8333, 1.0, 0.4384], ["Ga", 0.6667, 0.1667, 0.4384], ["Ga", 0.8333, 0.5, 0.4384], ["Ga", 0.0, 0.8333, 0.4384], ["Ga", 1.0, 0.3333, 0.4384], ["N", 0.0, 0.5, 0.4245], ["N", 0.1667, 0.8333, 0.4245], ["N", 0.0, 0.0, 0.4245], ["N", 0.1667, 0.3333, 0.4245], ["N", 0.3333, 0.6667, 0.4245], ["N", 0.3333, 0.1667, 0.4245], ["N", 0.5, 0.5, 0.4245], ["N", 0.6667, 0.8333, 0.4245], ["N", 0.5, 0.0, 0.4245], ["N", 0.6667, 0.3333, 0.4245], ["N", 0.8333, 0.6667, 0.4245], ["N", 0.8333, 0.1667, 0.4245], ["Ga", 0.0, 0.5, 0.3822], ["Ga", 0.1667, 0.8333, 0.3822], ["Ga", 0.0, 0.0, 0.3822], ["Ga", 0.1667, 0.3333, 0.3822], ["Ga", 0.3333, 0.6667, 0.3822], ["Ga", 0.3333, 0.1667, 0.3822], ["Ga", 0.5, 0.5, 0.3822], ["Ga", 0.6667, 0.8333, 0.3822], ["Ga", 0.5, 0.0, 0.3822], ["Ga", 0.6667, 0.3333, 0.3822], ["Ga", 0.8333, 0.6667, 0.3822], ["Ga", 0.8333, 0.1667, 0.3822], ["N", 0.1667, 0.6667, 0.3684], ["N", 0.3333, 1.0, 0.3684], ["N", 0.1667, 0.1667, 0.3684], ["N", 0.3333, 0.5, 0.3684], ["N", 0.5, 0.8333, 0.3684], ["N", 0.5, 0.3333, 0.3684], ["N", 0.6667, 0.6667, 0.3684], ["N", 0.8333, 1.0, 0.3684], ["N", 0.6667, 0.1667, 0.3684], ["N", 0.8333, 0.5, 0.3684], ["N", 0.0, 0.8333, 0.3684], ["N", 1.0, 0.3333, 0.3684], ["H", 0.3333, 1.0, 0.3463], ["H", 0.1667, 0.1667, 0.3463], ["H", 0.3333, 0.5, 0.3463], ["H", 0.5, 0.8333, 0.3463], ["H", 0.6667, 0.6667, 0.3463], ["H", 0.6667, 0.1667, 0.3463], ["H", 0.8333, 0.5, 0.3463], ["H", 0.0, 0.8333, 0.3463], ["H", 1.0, 0.3333, 0.3463], ["Ga", 0.0057, 0.5069, 0.9964], ["Ga", 0.1695, 0.8342, 0.0007], ["Ga", 0.9983, 0.9997, 0.002], ["Ga", 0.1679, 0.33, 0.0009], ["Ga", 0.3303, 0.6648, 0.002], ["Ga", 0.3287, 0.1649, 0.9995], ["Ga", 0.4961, 0.4948, 0.998], ["Ga", 0.6656, 0.8322, 0.0004], ["Ga", 0.499, 0.9928, 0.9987], ["Ga", 0.6583, 0.3259, 0.9982], ["Ga", 0.831, 0.6627, 0.0066], ["Ga", 0.8299, 0.1642, 0.0001], ["N", 0.1645, 0.6674, 0.0153], ["N", 0.3362, 0.0016, 0.0131], ["N", 0.1648, 0.1639, 0.0154], ["N", 0.3329, 0.4977, 0.014], ["N", 0.4986, 0.8313, 0.0155], ["N", 0.4959, 0.3304, 0.0137], ["N", 0.6634, 0.6615, 0.0138], ["N", 0.8326, 0.9992, 0.0148], ["N", 0.6623, 0.1623, 0.0134], ["N", 0.8311, 0.4942, 0.0123], ["N", 0.9995, 0.8314, 0.0138], ["N", 0.0, 0.3349, 0.0124], ["Ga", 0.1662, 0.6662, 0.0565], ["Ga", 0.3351, 0.0011, 0.0556], ["Ga", 0.1673, 0.1672, 0.0568], ["Ga", 0.3336, 0.4997, 0.056], ["Ga", 0.4997, 0.8338, 0.0565], ["Ga", 0.4994, 0.333, 0.0555], ["Ga", 0.6641, 0.6657, 0.0565], ["Ga", 0.8329, 0.0004, 0.0564], ["Ga", 0.6655, 0.1655, 0.0555], ["Ga", 0.8333, 0.4968, 0.0558], ["Ga", 0.0016, 0.8345, 0.0569], ["Ga", 0.0002, 0.334, 0.0551], ["N", 0.0, 0.5, 0.07], ["N", 0.1667, 0.8333, 0.07], ["N", 0.0, 0.0, 0.07], ["N", 0.1667, 0.3333, 0.07], ["N", 0.3333, 0.6667, 0.07], ["N", 0.3333, 0.1667, 0.07], ["N", 0.5, 0.5, 0.07], ["N", 0.6667, 0.8333, 0.07], ["N", 0.5, 0.0, 0.07], ["N", 0.6667, 0.3333, 0.07], ["N", 0.8333, 0.6667, 0.07], ["N", 0.8333, 0.1667, 0.07], ["Ga", 0.0, 0.5, 0.1124], ["Ga", 0.1667, 0.8333, 0.1124], ["Ga", 0.0, 0.0, 0.1124], ["Ga", 0.1667, 0.3333, 0.1124], ["Ga", 0.3333, 0.6667, 0.1124], ["Ga", 0.3333, 0.1667, 0.1124], ["Ga", 0.5, 0.5, 0.1124], ["Ga", 0.6667, 0.8333, 0.1124], ["Ga", 0.5, 0.0, 0.1124], ["Ga", 0.6667, 0.3333, 0.1124], ["Ga", 0.8333, 0.6667, 0.1124], ["Ga", 0.8333, 0.1667, 0.1124], ["N", 0.1667, 0.6667, 0.1262], ["N", 0.3333, 1.0, 0.1262], ["N", 0.1667, 0.1667, 0.1262], ["N", 0.3333, 0.5, 0.1262], ["N", 0.5, 0.8333, 0.1262], ["N", 0.5, 0.3333, 0.1262], ["N", 0.6667, 0.6667, 0.1262], ["N", 0.8333, 1.0, 0.1262], ["N", 0.6667, 0.1667, 0.1262], ["N", 0.8333, 0.5, 0.1262], ["N", 0.0, 0.8333, 0.1262], ["N", 1.0, 0.3333, 0.1262], ["Ga", 0.1667, 0.6667, 0.1685], ["Ga", 0.3333, 1.0, 0.1685], ["Ga", 0.1667, 0.1667, 0.1685], ["Ga", 0.3333, 0.5, 0.1685], ["Ga", 0.5, 0.8333, 0.1685], ["Ga", 0.5, 0.3333, 0.1685], ["Ga", 0.6667, 0.6667, 0.1685], ["Ga", 0.8333, 1.0, 0.1685], ["Ga", 0.6667, 0.1667, 0.1685], ["Ga", 0.8333, 0.5, 0.1685], ["Ga", 0.0, 0.8333, 0.1685], ["Ga", 1.0, 0.3333, 0.1685], ["N", 0.0, 0.5, 0.1824], ["N", 0.1667, 0.8333, 0.1824], ["N", 0.0, 0.0, 0.1824], ["N", 0.1667, 0.3333, 0.1824], ["N", 0.3333, 0.6667, 0.1824], ["N", 0.3333, 0.1667, 0.1824], ["N", 0.5, 0.5, 0.1824], ["N", 0.6667, 0.8333, 0.1824], ["N", 0.5, 0.0, 0.1824], ["N", 0.6667, 0.3333, 0.1824], ["N", 0.8333, 0.6667, 0.1824], ["N", 0.8333, 0.1667, 0.1824], ["Ga", 0.0, 0.5, 0.2247], ["Ga", 0.1667, 0.8333, 0.2247], ["Ga", 0.0, 0.0, 0.2247], ["Ga", 0.1667, 0.3333, 0.2247], ["Ga", 0.3333, 0.6667, 0.2247], ["Ga", 0.3333, 0.1667, 0.2247], ["Ga", 0.5, 0.5, 0.2247], ["Ga", 0.6667, 0.8333, 0.2247], ["Ga", 0.5, 0.0, 0.2247], ["Ga", 0.6667, 0.3333, 0.2247], ["Ga", 0.8333, 0.6667, 0.2247], ["Ga", 0.8333, 0.1667, 0.2247], ["N", 0.1667, 0.6667, 0.2386], ["N", 0.3333, 1.0, 0.2386], ["N", 0.1667, 0.1667, 0.2386], ["N", 0.3333, 0.5, 0.2386], ["N", 0.5, 0.8333, 0.2386], ["N", 0.5, 0.3333, 0.2386], ["N", 0.6667, 0.6667, 0.2386], ["N", 0.8333, 1.0, 0.2386], ["N", 0.6667, 0.1667, 0.2386], ["N", 0.8333, 0.5, 0.2386], ["N", 0.0, 0.8333, 0.2386], ["N", 1.0, 0.3333, 0.2386], ["H", 0.3333, 1.0, 0.2606], ["H", 0.1667, 0.1667, 0.2606], ["H", 0.3333, 0.5, 0.2606], ["H", 0.5, 0.8333, 0.2606], ["H", 0.6667, 0.6667, 0.2606], ["H", 0.6667, 0.1667, 0.2606], ["H", 0.8333, 0.5, 0.2606], ["H", 0.0, 0.8333, 0.2606], ["H", 1.0, 0.3333, 0.2606], ["N", 0.2261, 0.0195, 0.8124], ["O", 0.477, 0.1492, 0.6923], ["Sc", 0.6608, 0.8241, 0.7176], ["O", 0.8225, 0.8957, 0.902], ["Sc", 0.808, 0.7372, 0.882], ["Sc", 0.8156, 0.9904, 0.9368], ["Si", 0.5026, 0.8088, 0.9491], ["O", 0.1743, 0.3081, 0.9606], ["N", 0.4525, 0.1105, 0.7568], ["O", 0.7933, 0.1054, 0.6467], ["Sc", 0.1197, 0.4858, 0.6886], ["Sc", 0.3933, 0.4183, 0.7929], ["N", 0.9892, 0.1832, 0.7418], ["Sc", 0.1512, 0.2511, 0.889], ["Si", 0.8434, 0.9915, 0.6581], ["O", 0.9586, 0.6948, 0.8899], ["Sc", 0.0029, 0.9226, 0.7326], ["Si", 0.1437, 0.0999, 0.7969], ["O", 0.8105, 0.9142, 0.7518], ["Sc", 0.0006, 0.3421, 0.9376], ["N", 0.7201, 0.3687, 0.7431], ["Si", 0.913, 0.156, 0.7081], ["Si", 0.6516, 0.5745, 0.6683], ["N", 0.2659, 0.7125, 0.7875], ["Si", 0.1726, 0.5117, 0.8753], ["Si", 0.5706, 0.2753, 0.7634], ["N", 0.1707, 0.1057, 0.7596], ["N", 0.858, 0.9912, 0.6946], ["O", 0.2318, 0.7621, 0.9147], ["Sc", 0.8347, 0.4238, 0.8192], ["Sc", 0.1733, 0.1811, 0.6756], ["O", 0.8364, 0.3113, 0.9146], ["O", 0.0366, 0.4452, 0.8099], ["N", 0.0941, 0.8018, 0.6442], ["O", 0.557, 0.4148, 0.683], ["O", 0.5041, 0.9608, 0.9576], ["O", 0.7534, 0.4181, 0.8574], ["Si", 0.6095, 0.4163, 0.8684], ["Sc", 0.6553, 0.1598, 0.9324], ["O", 0.0036, 0.0115, 0.9622], ["O", 0.0431, 0.2739, 0.6879], ["O", 0.2339, 0.3862, 0.6452], ["Sc", 0.7708, 0.5593, 0.7637], ["N", 0.7981, 0.6125, 0.6493], ["Sc", 0.4257, 0.7725, 0.8229], ["O", 0.2228, 0.2631, 0.8109], ["O", 0.2915, 0.848, 0.6846], ["O", 0.7932, 0.2037, 0.8271], ["O", 0.7302, 0.8434, 0.6437], ["O", 0.0217, 0.7038, 0.6913], ["N", 0.3078, 0.6694, 0.8627], ["N", 0.6555, 0.8292, 0.9609], ["O", 0.0287, 0.5129, 0.8702], ["O", 0.6526, 0.6596, 0.6963], ["O", 0.2013, 0.6129, 0.7227], ["Si", 0.153, 0.8623, 0.6782], ["Si", 0.5023, 0.2599, 0.667], ["Sc", 0.3156, 0.0888, 0.7256], ["O", 0.4748, 0.2841, 0.8543], ["Si", 0.8095, 0.3305, 0.7219], ["O", 0.0156, 0.1678, 0.9235], ["Si", 0.1727, 0.2441, 0.7429], ["O", 0.6228, 0.2976, 0.9598], ["Sc", 0.0245, 0.2565, 0.8256], ["N", 0.0423, 0.5388, 0.9564], ["O", 0.666, 0.0133, 0.9065], ["N", 0.6231, 0.5742, 0.862], ["O", 0.7387, 0.0806, 0.7776], ["N", 0.4703, 0.6052, 0.8157], ["O", 0.3526, 0.2112, 0.649], ["Sc", 0.4596, 0.4679, 0.7228], ["O", 0.4757, 0.7322, 0.9167], ["O", 0.1873, 0.8325, 0.9611], ["Sc", 0.4559, 0.8571, 0.887], ["O", 0.7602, 0.5626, 0.8062], ["O", 0.9778, 0.5781, 0.7742], ["N", 0.53, 0.4097, 0.763], ["O", 0.4789, 0.9573, 0.6449], ["O", 0.818, 0.8416, 0.847], ["Sc", 0.8634, 0.4786, 0.8956], ["Si", 0.4102, 0.8268, 0.6681], ["Si", 0.8765, 0.0633, 0.7699], ["N", 0.4943, 0.9995, 0.8137], ["Si", 0.6615, 0.1221, 0.804], ["O", 0.3812, 0.4, 0.902], ["N", 0.7714, 0.1786, 0.7083], ["O", 0.9503, 0.4603, 0.7108], ["Si", 0.0989, 0.6111, 0.7998], ["N", 0.1666, 0.4459, 0.9086], ["O", 0.2654, 0.4082, 0.7575], ["Sc", 0.318, 0.6175, 0.7544], ["O", 0.0011, 0.0515, 0.6437], ["N", 0.2793, 0.2652, 0.7137], ["O", 0.8931, 0.7187, 0.7389], ["Si", 0.963, 0.6456, 0.6583], ["O", 0.1783, 0.8771, 0.7437], ["N", 0.3451, 0.672, 0.6486], ["Sc", 0.2766, 0.9815, 0.922], ["N", 0.1421, 0.9919, 0.6937], ["Sc", 0.3137, 0.9452, 0.7816], ["Sc", 0.7835, 0.9894, 0.8682], ["Si", 0.1897, 0.6917, 0.9473], ["O", 0.6559, 0.2704, 0.7949], ["O", 0.8205, 0.1634, 0.9604], ["O", 0.3122, 0.9372, 0.8738], ["Si", 0.1349, 0.1459, 0.9449], ["O", 0.4658, 0.1301, 0.9176], ["O", 0.3443, 0.5192, 0.6921], ["O", 0.0608, 0.6812, 0.8265], ["O", 0.9987, 0.5205, 0.6497], ["Sc", 0.4847, 0.3202, 0.932], ["N", 0.631, 0.2653, 0.6471], ["O", 0.5776, 0.8625, 0.8549], ["Si", 0.364, 0.5335, 0.6582], ["O", 0.5066, 0.6668, 0.7413], ["N", 0.3352, 0.6816, 0.9614], ["O", 0.5171, 0.5522, 0.6452], ["Sc", 0.6322, 0.1084, 0.6735], ["O", 0.6483, 0.4215, 0.9034], ["O", 0.4768, 0.4698, 0.9588], ["N", 0.9742, 0.0787, 0.7992], ["O", 0.2003, 0.401, 0.8552], ["O", 0.9808, 0.1545, 0.8631], ["O", 0.5397, 0.8752, 0.6905], ["Sc", 0.386, 0.0812, 0.8409], ["Sc", 0.3509, 0.5148, 0.9323], ["Sc", 0.1334, 0.7381, 0.8668], ["O", 0.1878, 0.1039, 0.9134], ["Sc", 0.6877, 0.6799, 0.823], ["O", 0.2858, 0.1505, 0.9601], ["Sc", 0.0605, 0.6743, 0.7358], ["Sc", 0.4218, 0.5427, 0.8601]]}, "definitions": "The barrier for holes is the channel's valence edge less the insulator's, and that for electrons is the insulator's conduction edge less the channel's. By our own rule, the glass's valence edge passes over one filled level for every 20 anions, which in oxides usually puts it 0.2 to 0.7 eV under the highest, and with nitrogen can put it further. Its conduction edge passes over up to as many empty levels that are spread over fewer than ten atoms.", "run_times": ["r²SCAN and HSE06 on the channel's crystal (4 atoms): 11 s on 16 vCPUs (Intel Xeon).", "melt, quench and vibrations of the glass with PET-MAD, 6 runs (112 atoms): 1,580 to 2,376 s each on 4 vCPUs (AMD EPYC, Intel Xeon).", "r²SCAN relaxation of the glass in the DFT code, 6 runs (112 atoms): 109 to 357 s each on 16 vCPUs (AMD EPYC, Intel Xeon).", "levels of the glass in the DFT code, once with HSE06 and twice with dielectric-dependent PBE0, 6 runs (112 atoms): 243 to 431 s each on 16 vCPUs (AMD EPYC, Intel Xeon).", "melt and quench of the insulator on the channel with PET-MAD, 10 runs (300 atoms): 1,520 to 2,464 s each on 16 vCPUs (AMD EPYC).", "r²SCAN relaxation of the stack in the DFT code, 10 runs (390 atoms): 380 to 818 s each on 16 vCPUs (AMD EPYC, Intel Xeon)."]}